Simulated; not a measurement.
{"kind": "the pinning of a ferroelectric domain wall by a point defect", "material": "AlN", "phase": "wurtzite (P6₃mc), whose non-polar parent has flat hexagonal layers. That phase is assumed, and needn't be the stable one, nor switch in practice", "condition": "on its own relaxed lattice", "wall": "180° wall on (10-10), the zigzag inversion boundary IDB*", "defect": "Lu in place of Al, neutral", "site": "at (0.333, 0.667, 0) of the non-polar parent's cell", "method": "Plane-wave PAW DFT at 0 K, with no applied field and no zero-point energy, in our DFT code, whose builds are named with the runs below. The main method is r²SCAN+rVV10, on whose forces the structures were relaxed. The periodic cell has 216 sites and two walls, and is 24 Å long. Its vectors are held at the clean cell's, midway through a step. The defect repeats every 9.3 Å along the wall, one to 93 Å², and every energy is for that area. One wall was put at 4 places, 2.7 Å apart. At each, the defect began on its own site, wherever the switching had carried that, and its diffusion wasn't searched. Deep in a domain the defect lies 7.2 Å or more from either wall. Each time DFT relaxed it, the learned potential PET-MAD then relaxed 11 shaken copies, and DFT tried the lowest other forms that it found, and those from the wall's other places, if any. A wall's stated distance leaves out any slide or lean of under a fifth of a step. At its lowest place, the host's moves and any empty site count from a clean cell whose wall lies only about there, which can shift them by 0.1 Å or more. A climbing elastic band joins each place to the next. It began on the clean wall's path, and on another too where PET-MAD found a lower one from other orders of the moving rows. The wall was held flat, so that all the rows of atoms in one plane reverse together, and PET-MAD proposed the band's steps. A wall that moves row by row meets lower barriers. The values in r²SCAN, PBEsol, LDA and HSE06 are single points on the main method's structures, stretched to each one's own lattice, which tend to agree better than separate relaxations would. Our DFT code's energies are on a shifted 2×2×1 k-mesh, at a cutoff of 540 eV (510 in HSE06). Its search for lower electronic states was on for each of those points, which were closed shells, without spin.", "numerical_checks": "For 55 cases in AlN, GaN and ZnO, a cell of 1.5 or 2 times the area, with longer columns, changed 54 bindings by 0.012 eV on average (7% of their mean size, and 0.15 eV at most, though some under 0.04 eV rose by half or more), and one by 0.22 eV, or 46% (GaN's N vacancy with a charge of +3, which took another form in the wider cell). But the barrier through the defect, less the clean wall's, fell in 46 of the 47 that have one, on average by about 100% of its mean size, and in nine enough to change its sign. For three defects in PbTiO₃, at 2.25 times the area, those two changes were 27% and 87%. For six at HfO₂'s Pbca wall, at twice the area, they were 7% and 104%, and for a charged vacancy the second changed sign. At another of HfO₂'s (010) walls three bindings fell by 8 to 38%, most for a charged vacancy that had held the wall partway through a step. So barriers, and such bindings, hold only for the cell that is named. Other walls of fluorites, and the niobates, hadn't been compared so. In 16 cases VASP's bindings on the same structures differed by 4% on average. Three times as many shaken copies changed none of 15 defects in AlN, HfO₂ and PbTiO₃ by over 1 meV, but shakes can miss a lower form altogether. Only fluorites can have had such starts, and the method says if they did. ", "series": ["The 180° wall on (10-10), the zigzag inversion boundary IDB*, in AlN, on its own relaxed lattice, with a defect at (0.333, 0.667, 0) of the non-polar parent's cell, in a supercell of 216 sites, changing the defect", "The 180° wall on (10-10), the zigzag inversion boundary IDB*, in AlN, with Lu in place of Al, neutral, at (0.333, 0.667, 0) of the non-polar parent's cell, changing the cell's width"], "lab_check": "No measured barrier or binding energy was found, nor any directly measured wall energy, so those are unchecked. The main method met five of six marks on walls' structure and gap, which were set beforehand. At GaN's (10-10) wall one domain's Ga layers lie 7.5 pm along c from the other's N layers, against a measured 8 ± 1 (7% less), and the wall expands by 4.7 pm, against 0 ± 4, which is the miss (1.7% of the planes' spacing; Labat et al., doi:10.1021/acsnano.5b03857). That plane is lower than (11-20), as is seen. The gap there is unchanged within 0.4%, where luminescence suggests a fall of 0.55% (arXiv:1607.04036). That met its mark only barely, so small changes of a gap shouldn't be trusted. In GaN with 31% Sc, the steps between facing columns are 2% larger for the metals, and 15% smaller for N, than those imaged in a film that its authors modelled at that share (arXiv:2312.08645).", "frame": "The wall lies in the xy plane, with the domain A above it and B below, and a step moves it upwards, so that B grows. From the non-polar parent, A's cations are shifted against its anions towards +x, and B's towards −x, and at a 90° wall both towards +z as well. A row is a line of atoms along x.", "meanings": "The binding energy is how far the lowest of the wall's places lies below the defect deep in the domain that it prefers. It's about zero or negative for a defect that repels the wall. The highest climb is the largest rise from any place to a later one as the wall passes, where steps beyond those calculated are taken to have the clean barrier.", "binding_energy_eV": {"r²SCAN+rVV10": 0.027, "r²SCAN": 0.025, "PBEsol": 0.039, "LDA": 0.041, "HSE06": 0.043}, "energy_deep_in_B_less_that_deep_in_A_eV": {"r²SCAN+rVV10": 0.0, "r²SCAN": 0.0, "PBEsol": 0.0, "LDA": 0.0, "HSE06": 0.0}, "clean_wall's_barrier_eV": {"r²SCAN+rVV10": 3.109, "r²SCAN": 3.11, "PBEsol": 2.868, "LDA": 2.976, "HSE06": 3.071}, "barrier_of_the_step_through_the_defect_upwards_and_downwards_eV": {"r²SCAN+rVV10": [3.313, 3.21], "r²SCAN": [3.318, 3.224], "PBEsol": [3.035, 2.938], "LDA": [3.141, 3.039], "HSE06": [3.296, 3.183]}, "highest_climb_to_pass_the_defect_upwards_and_downwards_eV": {"r²SCAN+rVV10": [3.313, 3.286], "r²SCAN": [3.323, 3.298], "PBEsol": [3.035, 2.995], "LDA": [3.141, 3.1], "HSE06": [3.296, 3.252]}, "agreement": "The methods agree on the sign of the defect's binding energy to the wall, and span 42% of the largest value. The methods agree on the sign of the barrier of the step through the defect, as the mean of its two directions, less the clean wall's, and span 33% of the largest value. The methods agree on the sign of the highest climb to pass the defect, in the harder direction, less the clean wall's barrier, and span 27% of the largest value.", "as_the_wall_passes": {"states": ["defect deep in A", "wall 3.6 Å below the defect", "top of band 1", "wall 0.9 Å below the defect", "top of band 2", "wall 1.8 Å above the defect", "top of band 3", "wall 4.5 Å above the defect", "defect deep in B"], "energies_eV": {"r²SCAN+rVV10": [0.0, -0.024, 3.128, -0.027, 3.286, 0.076, 3.13, 0.005, 0.0], "r²SCAN": [0.0, -0.025, 3.129, -0.02, 3.298, 0.074, 3.13, 0.005, 0.0], "PBEsol": [0.0, -0.018, 2.87, -0.039, 2.995, 0.057, 2.89, 0.004, 0.0], "LDA": [0.0, -0.018, 2.977, -0.041, 3.1, 0.061, 2.999, 0.004, 0.0], "HSE06": [0.0, -0.022, 3.077, -0.044, 3.252, 0.069, 3.092, 0.005, 0.0]}}, "in_r²SCAN+rVV10": {"clean_wall_energy_mJ_per_m2": 257, "single_domain": {"lattice_Å": {"a": 3.104, "c": 4.973}, "change_of_polarisation_as_the_wall_passes_by_Berry_phases_µC_per_cm2": 269.7}, "deep_in_A": {"Lu in place of Al": {"distances_to_the_nearest_counter_ions_Å": [2.1, 2.1, 2.11, 2.15, 2.95], "Bader_charge": 1.92}, "furthest_move_of_a_host_atom": "N, by 0.26 Å"}, "deep_in_B": {"Lu in place of Al": {"distances_to_the_nearest_counter_ions_Å": [2.1, 2.1, 2.11, 2.15, 2.95], "Bader_charge": 1.92}, "furthest_move_of_a_host_atom": "N, by 0.26 Å"}, "at_the_lowest_of_the_wall's_places": {"Lu in place of Al": {"distances_to_the_nearest_counter_ions_Å": [2.1, 2.1, 2.11, 2.21, 2.74], "Bader_charge": 1.93}, "furthest_move_of_a_host_atom": "N, by 0.27 Å"}}, "from_the_last_filled_level_to_the_first_empty_one_on_the_k-mesh_deep_in_A_deep_in_B_and_at_the_lowest_place_eV": {"r²SCAN+rVV10": [5.49, 5.49, 5.26], "HSE06": [6.27, 6.27, 6.11], "with_the_walls_and_no_defect": {"r²SCAN+rVV10": 5.5, "HSE06": 6.26}}, "structure_in_r²SCAN+rVV10": {"about": "The atoms within 3.9 Å of the defect at the lowest of the wall's places, in Å from it.", "atoms": ["Lu 0.000 0.000 0.000", "N -0.461 -1.761 1.043", "N -0.461 1.761 1.043", "N 0.170 0.000 -2.106", "N 2.208 0.000 -0.025", "N -2.741 0.000 0.036", "Al 2.064 0.000 -1.909", "Al -2.316 -1.620 0.954", "Al -2.316 1.620 0.954", "Al 0.213 3.144 0.047", "Al 0.213 -3.144 0.047", "Al 0.213 -1.593 2.756", "Al 0.213 1.593 2.756", "Al -0.460 1.579 -2.797", "Al -0.460 -1.580 -2.797", "Al 2.722 1.547 0.886", "Al 2.722 -1.547 0.886", "Al -2.918 0.000 -1.868", "N 0.116 3.094 -1.847", "N 0.116 -3.095 -1.847", "N -0.377 0.000 3.599", "N 2.113 -1.554 2.691", "N 2.113 1.554 2.691", "N 2.135 -3.103 0.025", "N 2.135 3.103 0.025"]}, "run_times": ["r²SCAN+rVV10 relaxation of the unit cell in our DFT code, with starts or steps proposed by the learned potential PET-MAD, and its Berry phases (4 atoms): 26 s on 8 vCPUs (AMD EPYC).", "r²SCAN+rVV10 relaxations and elastic bands of a clean wall in our DFT code, with starts or steps proposed by the learned potential PET-MAD (36 atoms): 259 s on 8 vCPUs (AMD EPYC).", "r²SCAN+rVV10 single points in our DFT code, with a search for lower electronic states, 2 runs (36 to 216 atoms): 39 to 346 s each on 8 vCPUs (AMD EPYC).", "r²SCAN+rVV10 relaxations and elastic bands of the clean wall in the defect's cell, in our DFT code, with starts or steps proposed by the learned potential PET-MAD (216 atoms): 1,138 s on 16 vCPUs (AMD EPYC).", "r²SCAN+rVV10 relaxations of the defect with the wall at one place, in our DFT code, with starts or steps proposed by the learned potential PET-MAD, 6 runs (216 atoms): 102 to 159 s each on 16 vCPUs (AMD EPYC).", "r²SCAN+rVV10 relaxations in our DFT code, where the defect's forms at the wall's places differed, from each other's: 5 s on 16 vCPUs (AMD EPYC).", "r²SCAN+rVV10 elastic bands of one step of the wall, in our DFT code, with starts or steps proposed by the learned potential PET-MAD, 3 runs (216 atoms): 626 to 933 s each on 16 vCPUs (AMD EPYC).", "r²SCAN relaxation of the unit cell in our DFT code, with starts or steps proposed by the learned potential PET-MAD, and its Berry phases (4 atoms): 22 s on 8 vCPUs (AMD EPYC).", "r²SCAN single points in our DFT code, with a search for lower electronic states (216 atoms): 166 s on 8 vCPUs (AMD EPYC).", "PBEsol relaxation of the unit cell in our DFT code, with starts or steps proposed by the learned potential PET-MAD, and its Berry phases (4 atoms): 20 s on 8 vCPUs (AMD EPYC).", "PBEsol single points in our DFT code, with a search for lower electronic states (216 atoms): 149 s on 8 vCPUs (AMD EPYC).", "LDA relaxation of the unit cell in our DFT code, with starts or steps proposed by the learned potential PET-MAD, and its Berry phases (4 atoms): 17 s on 8 vCPUs (AMD EPYC).", "LDA single points in our DFT code, with a search for lower electronic states (216 atoms): 111 s on 8 vCPUs (AMD EPYC).", "HSE06 relaxation of the unit cell in our DFT code, with starts or steps proposed by the learned potential PET-MAD (4 atoms): 19 s on 8 vCPUs (AMD EPYC).", "HSE06 single points in our DFT code, with a search for lower electronic states, 2 runs (216 atoms): 57 to 138 s each on one H200.", "r²SCAN+rVV10 single points in our DFT code, with a search for lower electronic states (216 atoms): 330 s on 16 vCPUs (AMD EPYC).", "r²SCAN single points in our DFT code, with a search for lower electronic states (216 atoms): 299 s on 16 vCPUs (AMD EPYC).", "PBEsol single points in our DFT code, with a search for lower electronic states (216 atoms): 230 s on 16 vCPUs (AMD EPYC).", "LDA single points in our DFT code, with a search for lower electronic states (216 atoms): 166 s on 16 vCPUs (AMD EPYC)."]}